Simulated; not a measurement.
{"material": "amorphous SiO₂/largely crystalline HfO₂ with an oxide layer of 75% Eu and 25% La", "family": "dipole layers between amorphous silica and largely crystalline hafnia", "design": {"dopant": "Eu", "codopant": "La", "share": 25}, "added_cations_1e14_per_cm2": {"Eu": 5.44, "La": 1.81}, "method": "Learned potentials made this structure. NEP89 quenched the two films, and PET-MAD relaxed them, and then, with every mass set to 25 u, melted the middle of the stack at 5000 K, held it at 3200 K for 4.5 ps, cooled it to 1400 K in 9 ps and then to 100 K, and relaxed it. r²SCAN in VASP at 420 eV (PAW, Γ point, dipole correction) then relaxed it for up to 12 steps, towards 0.12 eV/Å. Atoms tagged 0 stayed where the potentials put them, and those tagged 2 moved as one body. A threshold shift is the vacuum step of a blank, which is the same stack with a layer of HfO₂, less this stack's. The learned potential is poor for open 4f shells, so it melted Y in place of Eu, and only the DFT relaxation tells the two apart. There Eu is trivalent, with its 4f electrons held in the core, so their levels are left out of the gap. Our DFT code has no PAW file of Eu, Gd or Yb with 4f in the core, so VASP calculated these cells. The undoped ones are our DFT code's.", "check_against_measurements": "This method missed its check: for six elements, differences between mean shifts were 0.32 V off, where 0.25 was allowed and predicting no change gives 0.44. That supports a large change's direction, and not its size. The other quantities are unchecked. No measured shift was compared for Eu.", "limits": "There is no silicon channel, gate metal or fixed charge, and the layer was put at the interface by hand. The potentials have no explicit long-range electrostatics. PET-MAD's energies favour large dipoles more than r²SCAN's do, so it probably exaggerates differences between layers. The slab's free faces can set its gap. The melt's height is fixed by an assumed volume for each oxide, which the added thickness mostly repeats.", "note": "This is one small glass. Its step scatters from glass to glass by 0.6 to 1.2 V, depending on the layer, so only the mean of many is a prediction. A state's shares are of its weight inside VASP's PAW spheres, and another division would give other shares.", "zero_of_the_shifts": "The blank only adds HfO₂ to HfO₂, which should shift nothing, yet its vacuum step lies 0.26 ± 0.05 V from that of the stack with no layer, for an unknown cause. So the zero of these shifts is unsure by about that much, and those from the blank were mostly more negative than the measured ones.", "threshold_shift_of_all_cells_V": {"mean": -0.453, "standard_error": 0.068, "cells": 128, "mean_from_the_stack_with_no_layer": -0.188}, "r2SCAN": {"vacuum_step_hafnia_less_silica_eV": 0.161, "slab_gap_eV": 4.082, "highest_filled_state_shares": {"O": 0.94, "Si": 0.0, "Hf": 0.05, "Eu": 0.01, "La": 0.0}, "lowest_empty_state_shares": {"O": 0.49, "Si": 0.26, "Hf": 0.01, "Eu": 0.16, "La": 0.09}, "threshold_shift_V": -1.556, "largest_force_left_eV_per_angstrom": 0.241, "dopants": {"Eu": {"effective_coordination_number": 5.0, "oxygen_bond_angstrom": 2.307, "share_of_its_oxygens_on_Si": 0.27, "share_of_its_oxygens_on_Hf": 0.59}, "La": {"effective_coordination_number": 4.81, "oxygen_bond_angstrom": 2.362, "share_of_its_oxygens_on_Si": 0.25, "share_of_its_oxygens_on_Hf": 0.38}}, "Si_O_Si_bridges": 45, "oxygens_on_one_Si": 6, "O_O_bonds": 0}, "structure_from_the_learned_potentials": {"cell_angstrom": [10.5, 10.5, 29.0], "elements": "O O Si O Si O O O O O Si Si O O O O O O O Si O O Si O O O O O Si O O O O Si O Si O Si O O Si O O O Si O O O Si O Si Si Si Si Si O O O O O O O O O Si Si Si Si O Si O Si O O O Hf O O O O O O O Hf Hf O O O O O Hf Hf O O O O O O Hf Hf O O Hf O Hf O O Hf Hf O Hf Hf O O Hf O Hf O O Hf O O O O O O Hf O Hf O O Hf O O O Hf O Hf Hf O O Hf Hf O O Eu Eu O La O O O Eu O O O O O Eu La Eu O O Eu", "tags": "11101100100001111100010011001010101110101001101101000000001100000111111121221212111222211121221111211111122112211222122221212222112211121122211211111111111111111111", "positions_angstrom": [[0.157, 2.411, 11.948], [10.238, 4.649, 9.4], [1.248, 0.677, 9.112], [2.556, 7.418, 8.56], [1.724, 2.054, 11.744], [8.75, 1.593, 13.551], [2.048, 0.667, 7.733], [3.734, 3.728, 5.799], [1.287, 9.636, 9.664], [0.396, 8.59, 7.515], [4.088, 7.032, 8.209], [5.14, 9.681, 6.68], [4.251, 5.845, 7.122], [7.518, 5.573, 14.431], [4.473, 1.718, 13.871], [8.238, 3.734, 12.27], [0.21, 7.283, 9.77], [0.91, 5.558, 11.59], [7.866, 5.01, 7.41], [4.957, 4.532, 6.484], [5.914, 10.472, 7.882], [8.308, 10.386, 9.048], [1.022, 4.642, 8.373], [4.654, 8.32, 7.419], [3.35, 3.822, 15.342], [6.135, 9.164, 10.019], [7.579, 8.41, 7.711], [7.849, 2.363, 8.149], [4.467, 2.62, 15.249], [9.134, 9.117, 5.638], [2.236, 0.953, 12.807], [1.551, 3.405, 7.461], [7.233, 4.22, 9.793], [1.189, 8.236, 8.863], [7.091, 9.626, 12.383], [10.276, 5.906, 10.474], [5.204, 7.826, 11.98], [7.139, 3.821, 8.229], [3.592, 5.776, 11.601], [9.204, 5.132, 5.267], [2.332, 4.898, 11.109], [6.347, 9.361, 5.605], [3.873, 10.435, 6.007], [2.254, 4.867, 9.459], [5.743, 9.364, 11.601], [7.524, 7.031, 5.524], [6.265, 5.575, 11.697], [1.994, 1.543, 10.235], [2.306, 0.413, 6.149], [4.498, 10.304, 12.066], [7.704, 5.474, 5.862], [7.001, 9.549, 8.705], [0.225, 5.644, 5.655], [2.143, 3.384, 5.919], [7.676, 8.526, 6.085], [5.615, 3.677, 7.7], [6.231, 4.824, 5.455], [2.024, 1.841, 5.416], [4.929, 6.64, 9.545], [10.312, 1.396, 8.852], [0.423, 7.21, 5.199], [0.58, 5.734, 7.248], [1.295, 9.807, 5.483], [1.266, 4.502, 5.09], [0.193, 8.676, 5.923], [4.982, 6.454, 11.157], [7.62, 4.824, 11.215], [8.73, 1.418, 9.173], [8.781, 6.012, 11.133], [9.057, 2.262, 12.133], [3.453, 9.79, 14.586], [3.676, 0.383, 13.38], [9.268, 6.967, 22.075], [0.598, 0.036, 16.486], [7.519, 9.719, 23.849], [5.771, 8.43, 23.469], [4.092, 0.349, 20.231], [2.273, 4.447, 21.885], [4.01, 8.305, 20.0], [4.022, 2.037, 23.908], [6.902, 9.041, 15.2], [10.022, 4.211, 15.474], [5.854, 3.489, 15.275], [9.275, 3.188, 23.473], [0.52, 0.603, 22.375], [5.776, 4.438, 21.889], [0.524, 2.037, 23.902], [2.49, 0.182, 18.244], [0.514, 0.308, 20.065], [7.485, 0.376, 20.189], [9.269, 8.431, 23.468], [9.256, 9.421, 19.763], [4.016, 9.721, 23.843], [7.52, 7.279, 23.896], [5.794, 2.707, 18.266], [9.584, 8.139, 14.632], [4.029, 5.588, 20.228], [0.527, 8.303, 20.039], [7.52, 5.848, 22.369], [7.576, 1.631, 18.384], [9.432, 5.438, 18.235], [9.294, 7.938, 18.201], [5.795, 9.469, 19.814], [5.437, 5.393, 18.089], [2.309, 9.436, 19.811], [4.018, 7.281, 23.895], [4.02, 4.476, 23.841], [2.236, 4.099, 19.803], [0.545, 1.276, 18.246], [0.516, 9.722, 23.84], [4.019, 5.85, 22.369], [7.544, 6.875, 18.637], [7.404, 5.572, 20.162], [7.524, 2.035, 23.91], [4.021, 0.603, 22.381], [0.522, 4.478, 23.837], [4.002, 6.875, 18.519], [5.774, 9.689, 21.89], [2.271, 6.969, 22.071], [5.775, 3.185, 23.476], [2.273, 1.717, 22.087], [7.55, 8.35, 20.082], [5.77, 6.963, 22.079], [0.56, 5.554, 20.244], [2.268, 9.693, 21.885], [9.273, 4.442, 21.886], [2.273, 3.189, 23.471], [5.774, 1.714, 22.094], [4.063, 1.564, 18.426], [0.6, 2.978, 20.036], [9.271, 1.718, 22.089], [7.522, 0.6, 22.382], [3.936, 3.029, 19.883], [2.222, 8.078, 18.196], [2.274, 5.448, 18.257], [2.269, 8.433, 23.465], [4.088, 7.41, 16.374], [5.741, 4.156, 19.719], [0.52, 5.852, 22.363], [7.525, 4.475, 23.844], [9.264, 9.692, 21.889], [9.397, 4.037, 19.734], [0.539, 6.818, 18.624], [0.521, 7.282, 23.891], [7.747, 1.664, 16.324], [5.199, 9.461, 16.25], [1.547, 4.356, 16.373], [9.088, 0.111, 18.152], [8.908, 10.327, 15.545], [2.519, 3.466, 11.817], [9.46, 2.618, 18.187], [5.799, 8.026, 18.294], [8.054, 3.312, 14.838], [8.458, 1.751, 10.73], [7.345, 6.508, 16.725], [4.273, 1.458, 16.375], [0.879, 6.707, 16.458], [5.733, 0.147, 18.145], [9.3, 6.259, 15.871], [7.765, 7.709, 13.36], [1.841, 8.741, 16.082], [7.598, 3.1, 19.878], [2.053, 2.752, 17.91], [5.634, 5.636, 15.823]]}, "structure_after_r2SCAN": {"cell_angstrom": [10.5, 10.5, 29.0], "elements": "O O Si O Si O O O O O Si Si O O O O O O O Si O O Si O O O O O Si O O O O Si O Si O Si O O Si O O O Si O O O Si O Si Si Si Si Si O O O O O O O O O Si Si Si Si O Si O Si O O O Hf O O O O O O O Hf Hf O O O O O Hf Hf O O O O O O Hf Hf O O Hf O Hf O O Hf Hf O Hf Hf O O Hf O Hf O O Hf O O O O O O Hf O Hf O O Hf O O O Hf O Hf Hf O O Hf Hf O O Eu Eu O La O O O Eu O O O O O Eu La Eu O O Eu", "tags": "11101100100001111100010011001010101110101001101101000000001100000111111121221212111222211121221111211111122112211222122221212222112211121122211211111111111111111111", "positions_angstrom": [[0.225, 2.51, 11.854], [10.221, 4.646, 9.379], [1.268, 0.686, 9.124], [2.556, 7.418, 8.56], [1.796, 2.162, 11.698], [8.902, 1.734, 13.529], [2.048, 0.667, 7.733], [3.734, 3.728, 5.799], [1.299, 9.64, 9.665], [0.396, 8.59, 7.515], [4.088, 7.032, 8.209], [5.14, 9.681, 6.68], [4.251, 5.845, 7.122], [7.861, 6.062, 14.173], [4.702, 1.962, 13.684], [8.311, 3.833, 12.205], [0.201, 7.295, 9.753], [0.843, 5.572, 11.574], [7.866, 5.01, 7.41], [4.957, 4.532, 6.484], [5.914, 10.472, 7.882], [8.297, 10.397, 9.061], [1.022, 4.642, 8.373], [4.654, 8.32, 7.419], [3.642, 4.106, 15.098], [6.127, 9.129, 9.981], [7.579, 8.41, 7.711], [7.849, 2.363, 8.149], [4.762, 2.918, 15.041], [9.134, 9.117, 5.638], [2.367, 1.136, 12.8], [1.551, 3.405, 7.461], [7.244, 4.251, 9.779], [1.189, 8.236, 8.863], [7.128, 9.788, 12.254], [10.226, 5.919, 10.437], [5.233, 7.904, 11.97], [7.139, 3.821, 8.229], [3.494, 5.986, 11.579], [9.204, 5.132, 5.267], [2.31, 5.003, 11.099], [6.347, 9.361, 5.605], [3.873, 10.435, 6.007], [2.236, 4.918, 9.449], [5.762, 9.424, 11.554], [7.524, 7.031, 5.524], [6.172, 5.545, 11.673], [2.041, 1.568, 10.212], [2.306, 0.413, 6.149], [4.556, 10.443, 11.936], [7.704, 5.474, 5.862], [7.001, 9.549, 8.705], [0.225, 5.644, 5.655], [2.143, 3.384, 5.919], [7.676, 8.526, 6.085], [5.615, 3.677, 7.7], [6.231, 4.824, 5.455], [2.024, 1.841, 5.416], [4.933, 6.659, 9.541], [10.323, 1.381, 8.85], [0.423, 7.21, 5.199], [0.58, 5.734, 7.248], [1.295, 9.807, 5.483], [1.266, 4.502, 5.09], [0.193, 8.676, 5.923], [4.965, 6.527, 11.166], [7.58, 4.905, 11.202], [8.739, 1.427, 9.176], [8.722, 6.105, 11.037], [9.126, 2.361, 12.084], [3.741, 10.062, 14.498], [3.864, 0.625, 13.276], [9.63, 7.346, 21.927], [0.953, 0.524, 16.402], [7.88, 10.098, 23.701], [6.133, 8.809, 23.321], [4.464, 0.726, 20.096], [2.635, 4.826, 21.738], [4.372, 8.692, 19.833], [4.384, 2.416, 23.76], [7.329, 9.269, 15.108], [10.348, 4.55, 15.33], [6.136, 3.807, 15.018], [9.637, 3.567, 23.325], [0.882, 0.982, 22.227], [6.138, 4.817, 21.741], [0.886, 2.416, 23.754], [2.828, 0.602, 18.164], [0.87, 0.683, 19.967], [7.831, 0.761, 20.068], [9.631, 8.81, 23.32], [9.631, 9.792, 19.649], [4.378, 10.1, 23.695], [7.882, 7.658, 23.748], [6.157, 3.069, 18.174], [10.151, 8.624, 14.575], [4.388, 5.975, 20.106], [0.878, 8.679, 19.898], [7.882, 6.227, 22.221], [7.932, 2.026, 18.334], [9.814, 5.839, 18.14], [9.66, 8.336, 18.017], [6.153, 9.826, 19.684], [5.659, 5.703, 17.936], [2.672, 9.817, 19.677], [4.379, 7.66, 23.747], [4.382, 4.855, 23.693], [2.61, 4.482, 19.683], [0.918, 1.701, 18.193], [0.878, 10.101, 23.692], [4.381, 6.229, 22.221], [7.944, 7.254, 18.514], [7.738, 5.976, 20.014], [7.886, 2.414, 23.762], [4.383, 0.982, 22.233], [0.884, 4.856, 23.689], [4.343, 7.237, 18.382], [6.136, 10.068, 21.743], [2.633, 7.348, 21.923], [6.137, 3.564, 23.328], [2.635, 2.096, 21.939], [7.926, 8.742, 19.933], [6.132, 7.342, 21.931], [0.93, 5.927, 20.115], [2.63, 10.072, 21.737], [9.635, 4.821, 21.738], [2.635, 3.568, 23.323], [6.135, 2.093, 21.946], [4.425, 1.948, 18.313], [0.968, 3.353, 19.888], [9.633, 2.096, 21.941], [7.884, 0.979, 22.234], [4.3, 3.411, 19.758], [2.565, 8.472, 18.062], [2.639, 5.846, 18.163], [2.631, 8.812, 23.317], [4.425, 7.738, 16.253], [6.076, 4.548, 19.583], [0.881, 6.231, 22.216], [7.887, 4.854, 23.696], [9.626, 10.071, 21.741], [9.768, 4.425, 19.61], [0.917, 7.191, 18.507], [0.883, 7.66, 23.743], [8.046, 2.009, 16.28], [5.556, 9.789, 16.142], [1.899, 4.712, 16.246], [9.466, 0.526, 18.085], [9.278, 10.67, 15.622], [2.594, 3.569, 11.757], [9.815, 3.025, 18.068], [6.183, 8.364, 18.155], [8.365, 3.609, 14.77], [8.493, 1.786, 10.724], [7.691, 6.623, 16.674], [4.625, 1.82, 16.237], [1.254, 7.008, 16.361], [6.081, 0.51, 18.035], [9.657, 6.624, 15.742], [8.263, 8.155, 13.274], [2.068, 9.097, 15.883], [7.962, 3.516, 19.76], [2.455, 3.141, 17.827], [5.912, 6.009, 15.635]]}, "run_times": ["melt and quench of 2 cells with the learned potential PET-MAD, 64 runs (164 atoms): 1,841 to 7,386 s each on 4 vCPUs (AMD EPYC, Intel Xeon).", "r²SCAN relaxation in VASP, 128 runs (164 atoms): 1,684 to 7,032 s each on 16 vCPUs (AMD EPYC, Intel Xeon).", "HSE06 single point in VASP, 4 runs (164 atoms): 1,469 to 5,395 s each on 16 vCPUs (AMD EPYC, Intel Xeon)."]}